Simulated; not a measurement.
{"formula": "Cs2PtCl4", "space_group": "P4/mmm", "property": "spin–orbit splittings at the band edges", "method": {"name": "r²SCAN with spin–orbit coupling", "program": "dft", "known_error": "In our tests on 11 semiconductors with no atom heavier than tellurium, r²SCAN's split-off energies were typically 5% under the measured ones (in Carrier and Wei, arXiv:cond-mat/0403409), while its gaps are usually too narrow, and its spin splittings have had only one test against measurement (Sakano et al., arXiv:1205.3005)."}, "notes": ["The bands, and so the gap, were made self-consistent with spin–orbit coupling, with no atom moved.", "The crystal has an inversion, which with time reversal keeps every level twofold, so no band's spins are split.", "The remaining notes are on the crystal's structure and ground state.", "In our tests on compounds of Rh, Ir, Pd, Pt or Au with oxygen or a halogen, the gap in r²SCAN+rVV10 was typically 30 to 50% narrower than HSE06's, which may itself be too wide.", "With spin–orbit coupling a gap in r²SCAN+rVV10 is usually too narrow, so it needn't be nearer the real one than the gap without."], "values": {"r²SCAN_gap_without_the_coupling_eV": 2.38, "r²SCAN_gap_with_the_coupling_eV": 2.08, "valence_top_at": "M", "conduction_bottom_at": "M", "valence_spin_splitting_meV": 0, "valence_spin_splitting_coefficient_α_eV_Å": 0, "conduction_spin_splitting_meV": 0, "conduction_spin_splitting_coefficient_α_eV_Å": 0}, "structure": {"cell": {"a": 7.274, "c": 4.703}, "sites": [["Cs", "2e", 0, 0.5, 0.5], ["Pt", "1a", 0, 0, 0], ["Cl", "4j", 0.2251, 0.2251, 0]], "relaxed_in": "r²SCAN+rVV10", "starting_structure": "a calculated one from the Materials Project"}, "ground_state": {"method": "r²SCAN+rVV10", "program": "dft", "energy_above_hull_meV_per_atom": 45, "magnetic_order": "none"}, "notes_on_the_results": {"notes": ["Without the coupling, the valence edge at M has three levels within 57 meV. With it, the second pair of levels there lies 309 meV lower than the first, and the third 678 meV lower. The closest fit to one threefold level has a split-off energy of 522 meV. That doesn't count as a value, since the fit misses one of the levels by 136 meV.", "Without the coupling, the conduction edge isn't a threefold level that lies clear of the other bands, so it gets no split-off energy.", "The remaining notes are on the crystal's structure and ground state.", "The crystal's relaxation began in space group Cmcm with 14 atoms in the primitive cell, and ended within 0.03 Å of the higher symmetry of space group P4/mmm."]}, "run_times": {"this_property": ["r²SCAN single point, 2 runs (7 atoms): 8 s (48 k-points) and 9 s (144 k-points) on 4 vCPUs (AMD EPYC).", "r²SCAN single point with band energies, 2 runs (7 atoms, 48 k-points): 6 s (bands at 3 k-points) and 10 s (bands at 33 k-points) on 4 vCPUs (AMD EPYC).", "r²SCAN+SOC single point with band energies (7 atoms, 48 k-points, with a search for the band edges over many further k-points): 11 s on 16 vCPUs (AMD EPYC).", "Together these used 5.1 vCPU-minutes."]}}